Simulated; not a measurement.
{"formula": "Y2Pd3PtGe4", "space_group": "P-4m2", "property": "orbital make-up of the electronic states", "method": {"name": "r²SCAN, with Löwdin's projections of the states", "program": "our DFT code", "known_error": "In our tests on 61 crystals, our DFT code and VASP agreed within 0.05 eV on a centre and 1 point on a share nine times in ten, but another choice of orbitals often changes a share by 10 to 60% of itself, and typically moves a centre by 0.1 eV, or by 0.3 for an early metal's d and 0.7 for a metal's p."}, "notes": ["Our DFT code projects the states on free atoms' orbitals, made orthogonal by Löwdin's method, and our own script averages over energy, so counts and shares are approximate.", "A shell's centre is the mean energy of the middle 80% of its filled states, over all its element's atoms, and its marks are the means around their 10% and 90% points. Its count includes its share of the bonds, so a formally empty shell has one too.", "Energies are from the Fermi level, and states are counted down to −12 eV, or −17 for Y 4d, Ge 4s and Ge 4p. A shell may have gaps between its marks, so its centre is a mean and needn't be a level. Weight in a distant band can pull a mark far out, and the centre too.", "Densities of states are of both spins, and are converged to about 5%, except beside narrow peaks and in dips. Those at the Fermi level are averaged over about 0.1 eV, so beside a steep edge they take in its tail.", "The rest of the states lies in shells that aren't named, such as most elements' outer s, or in no orbital, as between the atoms. Most metals' empty p shells aren't projected on, so their neighbours' counts and shares take in part of that weight.", "The d shell of Y is wide enough to take in part of the neighbours' states, so its weight in the filled states and at the Fermi level can be too high.", "These states are calculated without spin–orbit coupling, which would split Pt 5d."], "structure": {"cell": {"a": 4.228, "c": 10.258}, "sites": [["Y", "2g", 0, 0.5, 0.2477], ["Pd", "1a", 0, 0, 0], ["Pd", "2g", 0, 0.5, 0.6318], ["Pt", "1b", 0.5, 0.5, 0], ["Ge", "1c", 0.5, 0.5, 0.5], ["Ge", "1d", 0, 0, 0.5], ["Ge", "2g", 0, 0.5, 0.8669]], "relaxed_in": "r²SCAN", "starting_structure": "a calculated one from the Alexandria database"}, "values": {"filled_shells": {"Y 4d": {"electrons_per_atom": 2.0, "centre_eV": -2.54, "lower_mark_eV": -7.8, "upper_mark_eV": -0.3}, "Pd 4d": {"electrons_per_atom": 9.2, "centre_eV": -3.95, "lower_mark_eV": -5.7, "upper_mark_eV": -2.1}, "Pt 5d": {"electrons_per_atom": 9.0, "centre_eV": -3.87, "lower_mark_eV": -5.7, "upper_mark_eV": -1.8}, "Ge 4s": {"electrons_per_atom": 1.4, "centre_eV": -9.21, "lower_mark_eV": -11.0, "upper_mark_eV": -2.8}, "Ge 4p": {"electrons_per_atom": 2.9, "centre_eV": -3.69, "lower_mark_eV": -6.5, "upper_mark_eV": -0.7}}, "states_at_the_fermi_level_per_eV_per_atom": 0.5, "mean_states_per_eV_per_atom_in_ranges_from_the_fermi_level": {"−1.5 to 0 eV": 0.49, "−0.3 to 0 eV": 0.5, "0 to 0.3 eV": 0.45, "0 to 1.5 eV": 0.38}, "shares_at_the_fermi_level_percent": {"Ge 4p": 32, "Y 4d": 29, "Pd 4d": 17, "Pt 5d": 11, "Ge 4s": 5, "the rest": 6}, "states_at_the_fermi_level_per_eV_per_atom_of_its_element": {"Y 4d": 0.72, "Pd 4d": 0.28, "Pt 5d": 0.55, "Ge 4s": 0.059, "Ge 4p": 0.4}}, "ground_state": {"method": "r²SCAN", "program": "our DFT code", "energy_above_hull_meV_per_atom": 47, "magnetic_order": "none"}, "notes_on_the_results": {"notes": ["Within 1.5 eV of the Fermi level the density of states, per eV and atom and averaged over about 0.1 eV, is highest (0.56) at −1.00 eV. Within 1.5 eV of the Fermi level it is lowest (0.23) at the upper end of that range."]}, "run_times": {"this_property": ["Our DFT code, r²SCAN single point with density of states (10 atoms, 324 k-points, 1,792-point k-mesh for the density of states): 33 s on 16 vCPUs (AMD EPYC)."]}}